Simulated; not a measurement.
{"formula": "RbLiPdCl6", "space_group": "P312", "property": "electric field gradients and quadrupole couplings", "method": {"name": "r²SCAN+rVV10", "program": "dft", "known_error": "In our tests on 74 crystals, 83 quadrupole couplings of various elements lay typically 10% from the measured ones, and within 25% four times in five, though small ones can be far off."}, "notes": ["The gradients are for atoms at rest. Vzz is the tensor's principal value of largest size. A coupling is the size of eQVzz/h, for the isotope's tabulated quadrupole moment Q (Stone, IAEA, INDC(NDS)-0833, 2021).", "The remaining notes are on the crystal's structure and ground state.", "In our tests on compounds of Rh, Ir, Pd, Pt or Au with oxygen or a halogen, the gap in r²SCAN+rVV10 was typically 30 to 50% narrower than HSE06's, which may itself be too wide."], "structure": {"cell": {"a": 6.26, "c": 7.285}, "sites": [["Rb", "1a", 0, 0, 0], ["Li", "1d", "1/3", "2/3", 0.5], ["Pd", "1f", "2/3", "1/3", 0.5], ["Cl", "6l", 0.3731, 0.0215, 0.6851]], "relaxed_in": "r²SCAN+rVV10", "starting_structure": "a calculated one from the Alexandria database"}, "values": {"sites": {"Rb": {"Vzz_1e21_V_per_m2": -4.13, "asymmetry": 0.0, "isotope": "87Rb", "quadrupole_coupling_size_MHz": 13.3, "highest_NQR_line_MHz": 6.66}, "Li": {"Vzz_1e21_V_per_m2": 0.025, "asymmetry": 0.0, "isotope": "7Li", "quadrupole_coupling_size_MHz": 0.024, "highest_NQR_line_MHz": 0.012}, "Pd": {"Vzz_1e21_V_per_m2": null}, "Cl": {"Vzz_1e21_V_per_m2": 27.3, "asymmetry": 0.15, "Vzz_axis": "towards a neighbouring Pd", "isotope": "35Cl", "quadrupole_coupling_size_MHz": 53.9, "highest_NQR_line_MHz": 27.0}}}, "ground_state": {"method": "r²SCAN+rVV10", "program": "dft", "energy_above_hull_meV_per_atom": 77, "magnetic_order": "none"}, "notes_on_the_results": {"notes": ["In 10²¹ V/m², Vzz comes out as +0.88 (asymmetry 0.00) at Pd. That isn't given as a value, since it's what is left of large parts that cancel, on which our codes have disagreed.", "Among the atoms of Cl, Vzz lies along 6 different directions.", "By Löwdin's projections, Cl's p orbital along the axis of Vzz holds 1.52 electrons, and the two across it 1.97 each on average. These counts move charge from anions to cations, so they compare only between sites with like neighbours, and to about 0.03 electron. In our tests such counts followed large changes of a gradient, but not always those of about 10%."]}, "run_times": {"this_property": ["r²SCAN+rVV10 single point with electric field gradients (9 atoms, 180 k-points): 20 s on 4 vCPUs (Intel Xeon).", "r²SCAN+rVV10 single point (9 atoms, 180 k-points): 25 s on 4 vCPUs (Intel Xeon).", "Together these used 3.0 vCPU-minutes."]}}